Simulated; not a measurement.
{"formula": "Pd4Ag", "space_group": "Immm", "property": "optical response and colour of a metal", "method": {"name": "r²SCAN", "program": "dft", "known_error": "In our tests on 21 metals, its reflectance near 633 nm missed the measured one by 4 percentage points in the median, but by 19 to 28 in copper, TiN and AuAl₂, and in an earlier test by 38 in VN."}, "notes": ["The spectrum is that of independent particles, without local fields or spin–orbit coupling. The free electrons' damping isn't calculated, but taken as 0.1 eV. The transitions between bands are smeared by 0.1 eV, and their lifetimes, which would smooth peaks and dips, are left out.", "A reflectance is a flat surface's at normal incidence, and the colour is that of its mirror reflection in daylight. They and ε are means over polarisations. The film is free-standing and has that mean ε, and the sunlight is AM1.5G. The sphere is far smaller than the wavelength, and a value for a range is a mean over photon energy.", "r²SCAN puts the filled d bands of Ag too high, so any transitions from them begin too low, in a true metal by some tenths of an eV. These are the figures of the magnetic order that is given, and can change much with that order. The plasma energy and colour can be far off if the moments are false.", "The lowest plasmon is taken as the first energy at which ε₁ rises through zero with an ε₂ under 2, or under 5 if that zero is sharp. The strongest peak of energy loss can lie far higher."], "caution": "The crystal's structure or ground state is in some doubt; see the notes after the results.", "values": {"unscreened_plasma_energy_of_free_electrons_eV": 5.23, "least_unscreened_plasma_energy_over_polarisations_eV": 4.6, "polarisation_of_plasmon_and_onset": "along a", "lowest_plasmon_eV": 7.34, "interband_onset_eV": null, "reflectance_percent": {"450 nm": 62, "550 nm": 65, "633 nm": 68, "650 nm": 69}, "permittivity_at_633_nm": {"ε1": -13, "ε2": 18}, "interband_ε2": {"0.5 eV": 111, "0.75 eV": 69, "1 eV": 42, "1.25 eV": 32, "1.5 eV": 25, "2 eV": 17, "3 eV": 9.4, "5 eV": 5.1}, "plasmonic_quality_−ε1/ε2_at_633_nm": 0.7, "colour_CIELAB": {"L*": 85, "a*": 1, "b*": 3, "C*": 3}, "sunlight_absorbed_by_an_opaque_piece_percent": 29, "daylight_through_a_10_nm_film_percent": 25, "width_of_hyperbolic_range_eV": 0.0, "absorption_of_a_small_sphere_in_water_um2_per_um3": {"400 to 700 nm": 18, "700 to 1350 nm": 3.6}, "mean_interband_ε2_from_800_to_2500_nm": 51}, "structure": {"cell": {"a": 2.789, "b": 3.939, "c": 13.995}, "sites": [["Pd", "4i", 0, 0, 0.2014], ["Pd", "4i", 0, 0, 0.3978], ["Ag", "2a", 0, 0, 0]], "relaxed_in": "r²SCAN", "starting_structure": "a calculated one from the Alexandria database"}, "ground_state": {"method": "r²SCAN", "program": "dft", "energy_above_hull_meV_per_atom": 17, "magnetic_order": "ferromagnetic", "kind_of_order_is_decided_in_this_method": false}, "notes_on_the_results": {"notes": ["The free electrons' plasma energy is 5.23 eV (5.8 along a, 5.2 along b and 4.6 along c). The plasmon is given for light polarised along a, where the crystal conducts best. With the transitions between bands, the lowest plasmon lies at 7.34 eV, where that polarisation's ε₁ rises through zero and ε₂, with the free electrons' part, is 1.8. By axis, the lowest plasmons are: 7.34 eV along a, 7.37 eV along b and 7.47 eV along c.", "For light polarised along a, the ε₂ of the transitions between bands is already over 1 at 0.3 eV, the lowest energy that is looked at, so no onset is given. A clear window, in which it stays under 1 just above the plasmon, is looked for only where the plasmon lies under 5 eV.", "The absorption of a small sphere of it in water has no strong, clear peak between 0.5 and 5 eV, but rises to 101 μm² per μm³ by 5 eV. The sphere's plasmon needs ε₁ near −3.5 and a small ε₂.", "From 7.34 eV to 7.47 eV, ε₁ is negative for one polarisation and positive for another. But to count as hyperbolic it has to be larger in size than ε₂ in both, and no such range is 0.05 eV wide. Within that stretch it comes nearest at 7.40 eV, where ε is 0.09 + 1.8i along a, 0.04 + 1.8i along b and −0.09 + 1.8i along c.", "The remaining notes are on the crystal's structure and ground state.", "The magnetic order is undecided, since the lowest states are too close to rank with confidence. DFT often gives a metal weak moments that the real one lacks, so this one's may not be real."]}, "run_times": {"this_property": ["r²SCAN single point with independent-particle optics (5 atoms, 1,200 k-points, 300-point k-mesh for the optics, 92 bands, k·p interpolation between the k-points, spin-polarised): 5.5 min on 4 vCPUs (Intel Xeon)."]}}